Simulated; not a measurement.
{"film": "amorphous In–Ga–Zn oxide (In:Ga:Zn = 2:1:2)", "defect": "one added H", "method": "Plane-wave PAW DFT in VASP 6.6.1, with the potentials In_d, Ga_d_GW, Zn, O and H, at 450 eV, in a periodic amorphous cell of about 72 metal atoms, made self-consistent at the one k-point (¼, ¼, ¼). Each run begins with a rough one in PBEsol, which in a charged cell gives a BRMIX warning, as it starts from neutral atoms. Every run is a single point at a structure that r²SCAN relaxed in our DFT code, in a cell that a learned potential had quenched. A defect's structure is a minimum from a search about one site. It needn't be the lowest there, nor its charge the stable one. The cell has one defect for about 100 O, and a uniform background cancels any charge. Its O are matched to the perfect film's by the least movement, which also names any vacant site, and a distance from the defect is from the nearest of that site and its H. r²SCAN and LAK are meta-GGAs, and HSE06 is a screened hybrid. A shift is a core electron's binding energy, as XPS sees it, less its element's mean in the perfect cell. An initial-state shift has no hole, and is that of the depth of r²SCAN's 1s level, for the metals too. A shift with the hole comes from the cost in total energy of taking an electron from one atom's O 1s, In 3d, Ga 2p or Zn 2p shell and out of the cell, while the valence electrons relax, without spin, and the atoms and the other core electrons are held. That cost less the 1s level's depth is set against its mean over eight O, or two atoms of that metal, drawn at random from the perfect cell, and the difference is added to the initial-state shift. A defect's cell is aligned with the perfect one on the levels of the half of the atoms that lie furthest from the defect. The atoms described are any hydroxyl's O, the nearest metal to any H on metal and, where electrons are trapped, the nearby metal or pair of metals whose spheres gain most s electrons in r²SCAN. Beside an H, those must also match the metals that hold the electrons in our DFT code. If that leaves no O or no metal, the most changed one is added, which is that within 4 Å whose 1s level the defect moves most, up or down. In, Ga and Zn count as bonded to O within 2.65, 2.35 and 2.5 Å, and to H within 2.45, 2.2 and 2.25, and H to O within 1.3.", "film's_making": "The film is modelled by 7 cubic, periodic and stoichiometric cells of 161 atoms, with no surface and no hydrogen of their own. A learned potential cooled each from a melt, at 10 K/ps from 1,900 to 700 K, at no pressure. 1 more of this film's cells was dropped for beginning to crystallise. r²SCAN relaxed the cells to zero pressure, though a cube keeps a shear stress of about 1 GPa, and aged them: it put a vacancy (neutral, and +2) or a proton at each O, or a hydride beside each metal atom, relaxed, undid that and relaxed again, and kept any form that was over 0.04 eV lower with no O–O or metal–metal bond. A wider search can still find lower ones. A sputtered or ALD film isn't made so, and its structure may differ.", "known_errors": "An initial-state shift can have the wrong sign beside a defect: in our first 450 or so defects, r²SCAN's hole added 0.4 to 1.0 eV at a hydroxyl, and took 0.3 to 1.0 eV from a metal with trapped electrons, 0.2 ± 0.1 from a hydride's metal and 0.1 ± 0.2 from an O beside a vacancy. Beside a charged defect that was alone, with no free carriers, the shifts would be roughly 0.2 eV higher for each positive charge and lower for each negative one, which can be 100% of them, and that isn't added. The few drawn atoms leave the zero of the shifts with a hole unsure by about 0.04 eV, or 8% of a shift of 0.5 eV. In five defects' cells, a cutoff of 600 eV or four k-points moved r²SCAN's shifts by at most 0.01 eV, or 2% of their mean size. Between gases, such shifts were within about 5% of those of PySCF with all electrons, though each metal had only two or three gases. No larger cell was tried, and no second code has repeated a film.", "lab_check": "Against hydroxyls' measured O 1s shifts in eight crystalline hydroxides and oxyhydroxides, r²SCAN's were 14% (0.16 eV) off on average, mostly too small, which passes our bar of 25%. LAK's and HSE06's were 12% off. In amorphous InGaZnO₄, ZnGa₂O₄ and ZnAl₂O₄, seven separations of O 1s from a metal's line, less the same in that metal's own oxide, were 92% (0.23 eV) off in r²SCAN, which misses that bar, though the sources themselves scatter by 0.1 to 0.3 eV. The shifts of metal–metal bonds in GaSe and InSe had the right sign and were 33% too small, but are too few for a test. No shift at a vacancy or a hydride was checked.", "series": "XPS shifts: added H atoms in amorphous In–Ga–Zn oxide (In:Ga:Zn = 2:1:2)", "cell": {"name": "cell 6, site 137", "atoms_with_no_defect": "In28 Ga14 Zn28 O91", "side_Å": 12.82, "film's_density_g/cm³": 6.03}, "charge": "−1", "hydrogen_is": "H on metal", "atoms_within_4_Å_of_the_defect_or_described_below,_by_their_numbers_in_this_cell,_xyz_in_Å": "H 161: 0.00 0.00 0.00; Zn 64: -0.09 -1.62 -0.23; In 4: -0.91 0.55 -1.78; O 140: -2.49 0.43 -0.42; O 101: 0.06 -1.21 -2.27; O 93: 2.19 1.38 -0.40; In 23: -1.91 0.64 1.68; O 104: -0.34 2.04 1.62; O 137: -0.71 -1.24 2.38; In 26: 1.77 1.80 1.58; O 108: 1.15 -2.70 0.69; O 92: -1.93 -2.35 0.25; O 118: -0.10 2.38 -2.05; O 114: 2.53 -0.06 2.13; In 13: 1.38 -1.75 2.52; Zn 59: 1.83 2.58 -1.95; In 20: 3.65 0.14 -1.03; Zn 56: 1.69 -0.77 -3.47", "about_this_form": ["This form came from a search for H on metal, which usually isn't the lowest at this charge: in r²SCAN a hydroxyl beside a metal–metal bond is often lower."], "atoms": [{"line": "O 1s of atom 101", "is": "the most changed O within 4 Å", "neighbours_(and_how_many_O_each_metal_has)": "Ga at 1.90 Å (4 O), Zn at 2.07 Å (5 O), In at 2.08 Å (4 O), Zn at 2.08 Å (3 O)", "from_the_defect_Å": 2.57, "in_the_perfect_film": "Zn at 1.97 Å (4 O), Ga at 1.98 Å (4 O), In at 2.05 Å (4 O), Zn at 2.16 Å (5 O)", "moved_from_there_Å": 0.16, "initial-state_shift_in_r²SCAN_eV": -0.08, "of_which_the_change_from_the_perfect_film_eV": -0.55, "shift_with_the_hole_eV": {"r²SCAN": -0.04, "LAK": -0.04, "HSE06": -0.03}}, {"line": "Zn 2p of atom 64", "is": "the nearest metal to an H on metal", "neighbours": "O at 1.89, 2.04 and 2.08 Å; H at 1.64 Å; nearest metal In at 2.79 Å", "from_the_defect_Å": 1.64, "in_the_perfect_film": "O at 1.87, 1.97, 1.97 and 2.17 Å; nearest metal Zn at 2.70 Å", "moved_from_there_Å": 0.33, "initial-state_shift_in_r²SCAN_eV": 0.28, "of_which_the_change_from_the_perfect_film_eV": -0.08, "shift_with_the_hole_eV": {"r²SCAN": -0.02, "LAK": -0.04, "HSE06": -0.06}}], "other_atoms_within_4_Å": {"columns": "the atom (and its neighbours), its distance from the defect in Å, its initial-state shift in r²SCAN, and the change in that from the perfect film, in eV", "rows": ["In 4 (4 O and 1 H, was 4 O) 2.07 -0.07 -0.23", "O 140 (In3Zn) 2.56 -0.05 -0.28", "O 93 (In2Zn) 2.61 -0.57 -0.22", "In 23 (6 O) 2.62 0.51 0.09", "O 104 (In3) 2.63 0.02 -0.01", "O 137 (In2Ga2) 2.78 0.07 -0.11", "In 26 (5 O) 2.98 0.02 -0.02", "O 108 (In2Zn) 3.01 -0.42 -0.20", "O 92 (InGaZn2) 3.05 0.04 -0.24", "O 118 (InZn2) 3.14 -0.34 -0.18", "O 114 (In3, was In3Zn) 3.31 -0.28 -0.03", "In 13 (5 O) 3.37 -0.21 0.01", "Zn 59 (4 O) 3.71 -0.46 -0.06", "In 20 (4 O) 3.79 -0.03 -0.04", "Zn 56 (5 O) 3.93 -0.11 -0.02"]}, "initial-state_shifts_in_r²SCAN_of_the_cell's_91_O": {"mean_change_from_the_perfect_film_of_the_9_within_4_Å_eV": -0.2, "greatest_eV": {"here": 0.66, "at_the_same_sites_in_the_perfect_film": 0.73}, "number_over_+0.8_eV": {"here": 0, "at_the_same_sites_in_the_perfect_film": 0}}, "rough_addition_to_the_shifts_beside_the_defect_if_it_were_alone,_with_no_background_or_free_carriers,_as_a_point_charge_in_the_film's_calculated_static_permittivity_eV": -0.2, "mean_seconds_for_one_hole_on_16_vCPUs,_with_the_last_two_starting_from_r²SCAN's_orbitals": {"the start in PBEsol": 284, "r²SCAN": 467, "LAK": 582, "HSE06": 3282}, "run_times": ["r²SCAN ground state, with core levels and field gradients, in VASP, 2 runs (161 to 162 atoms): 481 to 538 s each on 16 vCPUs (AMD EPYC, Intel Xeon).", "single points with a core hole in r²SCAN, then LAK, then HSE06, in VASP, 2 runs (162 atoms): 4,377 to 4,859 s each on 16 vCPUs (AMD EPYC).", "LAK ground state, with core levels and field gradients, in VASP (162 atoms): 584 s on 16 vCPUs (AMD EPYC).", "HSE06 ground state, with core levels and field gradients, in VASP (162 atoms): 2,926 s on 16 vCPUs (AMD EPYC)."]}